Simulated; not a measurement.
{"formula": "Mg6PtZn", "space_group": "I4/mmm", "property": "plasma frequency and Fermi velocity", "method": {"name": "r²SCAN", "program": "The DFT code and BoltzTraP2 26.3.1", "known_error": "In our tests on 28 metals, its plasma frequencies missed the measured ones by 13% in the median and were mostly too high, most of all in the magnets Fe and FeSn, at 1.7 and 2.6 times the measured."}, "notes": ["BoltzTraP2 interpolated the bands from 338 irreducible k-points. The sums over the Fermi surface are at 300 K, without spin–orbit coupling. The plasma frequency is Drude's, unscreened. All electrons are taken to have one mean free path λ, which isn't calculated. Correlations that make electrons heavier are left out."], "values": {"plasma_frequency_eV": 6.47, "rms_fermi_velocity_1e5_m_per_s": 10.2, "resistivity_times_mean_free_path_1e-16_ohm_m2": 12.6, "lowest_plasma_frequency_eV": 5.45, "highest_plasma_frequency_eV": 6.93, "resistivity_times_mean_free_path_along_best_axis_1e-16_ohm_m2": 11.4, "resistivity_times_mean_free_path_along_worst_axis_1e-16_ohm_m2": 15.9}, "structure": {"cell": {"a": 4.611, "c": 14.358}, "sites": [["Mg", "4e", 0, 0, 0.2468], ["Mg", "8g", 0, 0.5, 0.1052], ["Pt", "2a", 0, 0, 0], ["Zn", "2b", 0, 0, 0.5]], "relaxed_in": "r²SCAN", "starting_structure": "a calculated one from the Alexandria database"}, "ground_state": {"method": "r²SCAN", "program": "dft", "energy_above_hull_meV_per_atom": 65, "magnetic_order": "none"}, "notes_on_the_results": {"notes": ["The plasma frequency is 6.93 eV in the ab plane and 5.45 along c, with a root mean square of 6.47. On their own k-mesh, these sums have 0.30 states per eV and atom at the Fermi level.", "The resistivity times λ is 11.4 × 10⁻¹⁶ Ω m² in the ab plane and 15.9 along c, with a harmonic mean of 12.6."]}, "run_times": {"this_property": ["r²SCAN single point with band energies, 2 runs (8 atoms, 288 k-points): 14 s (bands at 60 k-points) and 16 s (bands at 153 k-points) on 4 vCPUs (AMD EPYC).", "r²SCAN single point with band energies, 3 runs (8 atoms, 288 k-points): from 8 s (bands at 320 k-points) to 10 s (bands at 338 k-points) on 16 vCPUs (AMD EPYC), summing to 26 s.", "BoltzTraP2, band interpolation and Boltzmann transport, 3 runs (8 atoms): from 10 s (5 bands, 60 irreducible k-points) to 13 s (6 bands, 338 irreducible k-points) on 4 vCPUs (AMD EPYC), summing to 33 s.", "Together these used 11 vCPU-minutes."]}}